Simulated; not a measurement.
{"formula": "Ba2Cu3AmO6", "space_group": "P4/mmm", "property": "relaxed structure and formation energy", "method": {"name": "r²SCAN", "program": "dft", "known_error": "On compounds of Pa to Cm in our tests, with or without rVV10, it missed over 50 measured formation enthalpies by 0.07 to 0.08 eV per atom and 147 volumes by 2.2% on average."}, "notes": ["DFT took every step of the relaxation. No distortion of lower symmetry was looked for, except any that an order of spins or orbitals brings, so the crystal may be unstable against one.", "The values with spin–orbit coupling rest on a further run, with no atom moved and the spins started along c. All the others leave it out. With Pa to Cm we haven't tested the coupling's effect on the formation energy against measurement, and it can differ much between functionals and between programs.", "The hull is built from a list of measured and predicted phases of these elements, in the same method. Most of those were relaxed by a learned potential and then loosely by DFT, which in a few left the potential's cell as it was.", "In our tests the cohesive energies of 22 transition metals missed by 0.4 eV per atom on average, and a compound carries its elements' errors in proportion.", "In our tests the cohesive energies of Th to Cm missed by up to 1 eV per atom.", "The density takes Am's mass number as 243.", "A label such as Cu1 counts that element's sites, in the structure's order.", "Our list of phases has no other structure of this formula, so none was compared.", "Nearly all the compounds of Am from which the hull is built are copies of like elements' compounds, so a missing competing phase is likelier than usual.", "r²SCAN binds monovalent Cu in oxides too weakly against divalent Cu and the metal, by about 0.1 eV for each Cu atom in our test against measurement. So it makes Cu₂O unstable against CuO and Cu, though the real one is stable.", "A partly filled 5f shell has several states in r²SCAN, and a calculation can end in one that is up to 0.1 eV per atom above the lowest, with another gap and another ranking of the magnetic orders. In our tests against measurement, r²SCAN bound trivalent americium too weakly, by about 0.8 eV for each Am atom, and tetravalent by 0.4. So it can make americium divalent where it really isn't.", "The moments on americium are the spins alone, without the orbital moment. In trivalent americium, the usual kind, the orbital moment cancels the spin, so americium may really have no moment.", "Americium has no stable isotope, so this crystal is radioactive.", "Without a U, r²SCAN can turn an insulating oxide or halide with moments into a metal.", "r²SCAN can give a metal moments that are too large, or that the real one lacks, and can choose the wrong order."], "caution": "Some of these results are doubtful; see the notes after them.", "values": {"formation_energy_eV_per_atom": -2.017, "energy_above_hull_meV_per_atom": 18, "cohesive_energy_eV_per_atom": 4.94, "band_gap_eV": 0.0, "states_at_fermi_level_per_eV_per_atom": 0.16, "unenhanced_sommerfeld_coefficient_mJ_per_K2_per_mol_of_atoms": 0.38, "density_g_per_cm3": 7.45, "volume_Å3_per_atom": 14.94, "magnetic_order": "antiferromagnetic", "kind_of_order_is_decided_in_this_method": true, "net_moment_μB_per_formula_unit": 0.0, "formation_energy_with_spin_orbit_eV_per_atom": -2.034, "band_gap_with_spin_orbit_eV": 0.0, "states_at_fermi_level_with_spin_orbit_per_eV_per_atom": 0.24, "dimensions_of_bonding": 3, "is_polar": false, "nearest_neighbours_Å": {"Cu–O": 1.8, "Am–O": 2.45, "Ba–O": 2.79}, "neighbours": {"Ba": "8 O (4 at 2.79 and 4 at 2.92 Å)", "Cu1": "2 O at 1.80 Å (180° apart)", "Cu2": "5 O (4 at 1.95 and 1 at 2.51 Å)", "Am": "8 O at 2.45 Å [AmO₈ cube]", "O1": "2 Cu at 1.80 and 2.51 Å (180° apart) and 4 Ba at 2.79 Å", "O2": "2 Cu at 1.95 Å (170° apart), 2 Am at 2.45 Å and 2 Ba at 2.92 Å"}, "shortest_distances_of_other_pairs_Å": {"Cu–Am": 3.2, "Cu–Cu": 3.3, "Ba–Cu": 3.41, "Ba–Am": 3.67, "Ba–Ba": 3.88, "Am–Am": 3.88}, "lowest_mixture_of_other_formulas": [{"formula": "BaAmO3", "space_group": "R-3c", "share_of_atoms": 0.417, "formation_energy_eV_per_atom": -3.08, "structure_is_by_analogy": true}, {"formula": "BaCu2O2", "space_group": "I4_1/amd", "share_of_atoms": 0.417, "formation_energy_eV_per_atom": -1.495, "structure_is_from": "the Materials Project"}, {"formula": "CuO", "space_group": "C2/c", "share_of_atoms": 0.167, "formation_energy_eV_per_atom": -0.771, "structure_is_from": "the Materials Project"}], "energy_above_that_mixture_meV_per_atom": 18}, "structure": {"cell": {"a": 3.88, "c": 11.913}, "sites": [["Ba", "2g", 0, 0, 0.192], ["Cu", "1c", 0.5, 0.5, 0], ["Cu", "2h", 0.5, 0.5, 0.3614], ["Am", "1b", 0, 0, 0.5], ["O", "2h", 0.5, 0.5, 0.1508], ["O", "4i", 0, 0.5, 0.3751]], "relaxed_in": "r²SCAN", "before_relaxation": {"source": "a guess, made by putting other elements into another crystal's structure, with its cell estimated from like compounds, by learned potentials and a fit to DFT's volumes", "space_group": "P4/mmm", "cell": {"a": 3.852, "c": 12.015}, "sites": [["Ba", "2g", 0, 0, 0.1951], ["Cu", "1c", 0.5, 0.5, 0], ["Cu", "2h", 0.5, 0.5, 0.3625], ["Am", "1b", 0, 0, 0.5], ["O", "2h", 0.5, 0.5, 0.1487], ["O", "4i", 0, 0.5, 0.3754]]}}, "notes_on_the_results": {"notes": ["The states at the Fermi level are averaged over about 0.1 eV. Its bands overlap so little that this average may be what gives it most of them, so they and the Sommerfeld coefficient are only rough.", "Through its 8 O, Ba shares faces with 4 Ba, 4 Cu and 1 Am, and corners with 4 Ba, 4 Cu and 4 Am. Through its 2 O, Cu1 shares corners with 8 Ba and 2 Cu (Cu–O–Cu 180°). Through its 5 O, Cu2 shares faces with 4 Ba, edges with 4 Am, and corners with 5 Cu (Cu–O–Cu 170 to 180°). Through its 8 O, Am shares faces with 2 Ba, edges with 8 Cu and 4 Am, and corners with 8 Ba.", "The formation energy is relative to bcc Ba, fcc Cu, distorted double hcp Am (antiferromagnetic in r²SCAN, unlike the real metal) and O₂ molecules.", "The relaxed crystal is itself among the listed phases, one built by analogy with a form of Ba₂SmCu₃O₆.", "It has no gap, as the valence and conduction bands overlap, by at least 0.06 eV. r²SCAN puts the filled 5f levels of americium too high and the empty ones too low, which can close a gap.", "With spin–orbit coupling it has no gap, as the valence and conduction bands overlap by at least 0.20 eV. Without it there is none, as they overlap by at least 0.06 eV. The two overlaps come from different k-points, so a change in them needn't all be the coupling's."]}, "run_times": {"relaxation_and_ground_state": ["r²SCAN single point, 13 runs (spin-polarised): from 41 s (12 atoms, 50 k-points) to 2.7 min (12 atoms, 128 k-points, light settings) on 4 vCPUs (Intel Xeon), summing to 25 min.", "r²SCAN single point, 7 runs (spin-polarised): from 44 s (24 atoms, 72 k-points, light settings) to 2.4 min (24 atoms, 243 k-points) on 16 vCPUs (Intel Xeon), summing to 8.6 min.", "r²SCAN relaxation, 2 runs (spin-polarised, 7 steps): 86 s (12 atoms, 196 k-points) and 5.5 min (24 atoms, 100 k-points) on 16 vCPUs (Intel Xeon).", "r²SCAN single point with band energies, 2 runs (24 atoms, 243 k-points, spin-polarised): 3.2 min (bands at 110 k-points) and 3.2 min (bands at 18 k-points) on 16 vCPUs (Intel Xeon).", "r²SCAN single point with density of states (24 atoms, 64 k-points, 512-point k-mesh for the density of states, spin-polarised): 92 s on 16 vCPUs (Intel Xeon).", "r²SCAN+SOC single point with density of states (24 atoms, 64 k-points, 512-point k-mesh for the density of states): 24 min on 16 vCPUs (Intel Xeon).", "r²SCAN+SOC single point with band energies (24 atoms, 64 k-points, bands at 11 k-points): 20 min on 16 vCPUs (Intel Xeon).", "Together these used 20 vCPU-hours."]}}